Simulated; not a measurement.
{"series": "La on Si's site in different crystals, at a charge of 0, as a scatterer of heat", "what_changes": "the host, in order of its own conductivity", "about": "These values are gathered from the members' own records, and the series may have further members that aren't given here. A pair of members is compared in the methods that have both. The methods disagree on it if two put it in opposite orders, each by more than any stated margin, and it's otherwise too close to tell if one is within that margin. Signs are counted likewise. A percentage is null where the mean size is within the margin. Agreement between methods doesn't show that they're right.", "quantities": [{"quantity": "the thermal resistivity that 1e20 defects per cm³ add at 300 K, in m K/kW", "methods_and_checks": ["Each value is from VASP's force constants in that method, our T-matrix for one defect, and phono3py's Boltzmann equation, with our own sum over the three lowest branches. HSE06 and PBEsol take part of their force constants from r²SCAN, so the three aren't independent. Scattering by free carriers is left out, and for dopants that give them the measured added resistivity is typically four times r²SCAN's. For other impurities r²SCAN's is typically off by a factor of 1.6, either way. Both missed our pass mark of 1.5. Defects nearly always lower the conductivity, so the tally of signs says little here."], "members": [{"member": "4H-SiC", "note": "It's rough in HSE06 and PBEsol, for a reason that its own record gives. It's at 2a (0, 0, 0).", "r²SCAN": 6.18, "HSE06": 6.26, "PBEsol": 6.55}, {"member": "3C-SiC", "r²SCAN": 5.23, "HSE06": 5.09, "PBEsol": 6.16}], "agreement": {"all methods": {"on_each_member's_sign": {"agree": 2, "disagree": 0}, "on_each_pair's_order": {"agree": 1, "disagree": 0}}, "HSE06 against r²SCAN": {"on_each_member's_sign": {"agree": 2, "disagree": 0}, "on_each_pair's_order": {"agree": 1, "disagree": 0}, "mean_difference": -0.03, "mean_absolute_difference_as_percent_of_the_mean_size": 1.9, "mean_absolute_difference_in_changes_between_members_as_percent_of_their_mean_size": 23.2}, "PBEsol against r²SCAN": {"on_each_member's_sign": {"agree": 2, "disagree": 0}, "on_each_pair's_order": {"agree": 1, "disagree": 0}, "mean_difference": 0.65, "mean_absolute_difference_as_percent_of_the_mean_size": 11.4, "mean_absolute_difference_in_changes_between_members_as_percent_of_their_mean_size": 58.9}}}, {"quantity": "the fall in the conductivity, as a mean over directions, at 300 K with 1e20 defects per cm³, in per cent", "methods_and_checks": ["Each value is from VASP's force constants in that method, our T-matrix for one defect, and phono3py's Boltzmann equation, with our own sum over the three lowest branches. HSE06 and PBEsol take part of their force constants from r²SCAN, so the three aren't independent. Scattering by free carriers is left out, and for dopants that give them the measured added resistivity is typically four times r²SCAN's. For other impurities r²SCAN's is typically off by a factor of 1.6, either way. Both missed our pass mark of 1.5. Defects nearly always lower the conductivity, so the tally of signs says little here."], "members": [{"member": "4H-SiC", "note": "It's rough in HSE06 and PBEsol, for a reason that its own record gives. It's at 2a (0, 0, 0).", "r²SCAN": 71.8, "HSE06": 74.0, "PBEsol": 73.1}, {"member": "3C-SiC", "r²SCAN": 71.4, "HSE06": 72.5, "PBEsol": 74.0}], "agreement": {"margin": 1.0, "all methods": {"on_each_member's_sign": {"agree": 2, "disagree": 0}, "on_each_pair's_order": {"agree": 0, "disagree": 0, "too_close_to_tell": 1}}, "HSE06 against r²SCAN": {"on_each_member's_sign": {"agree": 2, "disagree": 0}, "on_each_pair's_order": {"agree": 0, "disagree": 0, "too_close_to_tell": 1}, "mean_difference": 1.65, "mean_absolute_difference_as_percent_of_the_mean_size": 2.3, "mean_absolute_difference_in_changes_between_members_as_percent_of_their_mean_size": null}, "PBEsol against r²SCAN": {"on_each_member's_sign": {"agree": 2, "disagree": 0}, "on_each_pair's_order": {"agree": 0, "disagree": 0, "too_close_to_tell": 1}, "mean_difference": 1.95, "mean_absolute_difference_as_percent_of_the_mean_size": 2.7, "mean_absolute_difference_in_changes_between_members_as_percent_of_their_mean_size": null}}}, {"quantity": "the guest's mean stiffness against being moved alone, as a change in per cent from that of the atom that it replaces", "methods_and_checks": ["Each value is from VASP's force constants in that method, our T-matrix for one defect, and phono3py's Boltzmann equation, with our own sum over the three lowest branches. HSE06 and PBEsol take part of their force constants from r²SCAN, so the three aren't independent. Scattering by free carriers is left out, and for dopants that give them the measured added resistivity is typically four times r²SCAN's. For other impurities r²SCAN's is typically off by a factor of 1.6, either way. Both missed our pass mark of 1.5."], "members": [{"member": "4H-SiC", "note": "It's rough in HSE06 and PBEsol, for a reason that its own record gives. It's at 2a (0, 0, 0).", "r²SCAN": -34.0, "HSE06": -35.0, "PBEsol": -33.0}, {"member": "3C-SiC", "r²SCAN": -35.0, "HSE06": -35.0, "PBEsol": -34.0}], "agreement": {"margin": 2.0, "all methods": {"on_each_member's_sign": {"agree": 2, "disagree": 0}, "on_each_pair's_order": {"agree": 0, "disagree": 0, "too_close_to_tell": 1}}, "HSE06 against r²SCAN": {"on_each_member's_sign": {"agree": 2, "disagree": 0}, "on_each_pair's_order": {"agree": 0, "disagree": 0, "too_close_to_tell": 1}, "mean_difference": -0.5, "mean_absolute_difference_as_percent_of_the_mean_size": 1.4, "mean_absolute_difference_in_changes_between_members_as_percent_of_their_mean_size": null}, "PBEsol against r²SCAN": {"on_each_member's_sign": {"agree": 2, "disagree": 0}, "on_each_pair's_order": {"agree": 0, "disagree": 0, "too_close_to_tell": 1}, "mean_difference": 1.0, "mean_absolute_difference_as_percent_of_the_mean_size": 2.9, "mean_absolute_difference_in_changes_between_members_as_percent_of_their_mean_size": null}}}]}